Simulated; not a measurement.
{"material": "Cmcm TiSi₂(001) on P4/mbm Nb₃Si₂(100)", "family": "joints between two conductors", "design": {"substrate": "Nb3Si2", "film": "TiSi2 Cmcm", "fit": 1}, "method": "One abrupt interface between two stoichiometric slabs in vacuum, at 0 K, with the film strained to the substrate. Indices are on the axes of each space group's standard setting. Each crystal was relaxed beforehand in r²SCAN+rVV10 in VASP. The learned potential PET-MAD ranked its faces and endings, and with D3 chose the arrangement, and but for magnetic metals and some other magnets set the film's thinning and inner displacements and each slab's far face, which DFT holds as they are. r²SCAN+rVV10 in our DFT code (PAW, 480 eV, dipole correction) relaxed up to 6 Å on each side of the interface, and the same atoms of each slab alone, for up to three pairs of endings. The values are those of the pair with the highest work of separation less the cost of its two cuts, which is the potential's less what the bare slabs gain in DFT.", "check_against_measurements": {"summary": "The works were compared with published values for 30 pairs. The 6 pairs of solid elements, whose values rest on estimated surface energies, were 0.27 J/m² off (root mean square), but the 24 of a metal on a carbide, nitride or boride, mostly measured as liquid drops and then raised by 28% (the median by which the solid metals' calculated surface energies exceed their liquids' measured surface tensions), were 1.3 J/m² too high on average, and their differences hardly beat predicting none (1.15 against 1.26 J/m²). The work functions of 41 faces, nearly all of elements, were 0.31 eV off, and 0.11 eV too low on average. Works between other compounds, and the distance, are unchecked. About a fifth of the library was added after this comparison: most of its magnets, ordered alloys and semimetals, every crystal of over 24 atoms, and those with Pr, Nd or a noble gas.", "properties": {"work of separation": {"bar": "missed, with an error in a change of 1.18 J/m², against a bar of 0.45 and 1.44 for predicting no change", "least_change_taken_as_resolved": "1.45 J/m²"}, "contact potential": {"bar": "missed, with an error in a change of 0.41 eV, against a bar of 0.30 and 0.82 for predicting no change", "least_change_taken_as_resolved": "0.45 eV"}}}, "warnings": ["Nothing tests how far the two crystals would react in time, or whether this interface could be grown. Other faces, endings or oxygen contents can give very different values."], "substrate": {"formula": "Nb3Si2", "space_group": "P4/mbm", "lattice_lengths_A": [6.72, 6.72, 3.497], "face": "(100)", "cells_in_the_ending": 1, "outer_planes_before_relaxing": "Nb, NbSi at 1.0 Å, NbSi at 2.4 Å", "on_the_relaxed_bare_face": "each element's outermost atom lies at a depth of 0.0 Å for Nb and 0.5 Å for Si", "bare_work_function_eV": 3.44}, "film": {"formula": "TiSi2", "space_group": "Cmcm", "lattice_lengths_A": [3.522, 13.501, 3.563], "face": "(001)", "cells_in_the_ending": 1, "outer_planes_before_relaxing": "TiSi₂, TiSi₂ at 1.8 Å", "on_the_relaxed_bare_face": "each element's outermost atom lies at a depth of 0.0 Å for Si and 0.2 Å for Ti", "note": "The lattice lengths are the unstrained crystal's, and the bare levels the strained film's.", "bare_work_function_eV": 4.55}, "fit": "2 cells of TiSi₂(001) on 2 of Nb₃Si₂(100), with [100] along [001], in 47.0 Å² and 82 atoms; the film is strained by −0.5% and −0.7% in the plane and +0.5% along its normal", "values": {"work_of_separation_J_per_m2": 3.83, "shortest_distance_across_A": 2.37, "contact_potential_eV": 1.11}, "standard_errors": {}, "definitions": {"work_of_separation_J_per_m2": "The energy to part the interface into two relaxed slabs, with the film still strained.", "shortest_distance_across_A": "The shortest distance between an atom of the substrate and one of the film.", "contact_potential_eV": "The film's work function less the substrate's, on the bare faces that join."}, "search": ["the learned potential PET-MAD, with D3's dispersion, relaxed 48 placings of 3 pairs of endings, and has a work of separation of 4.45 J/m² for this one", "Nb₃Si₂ ends, before relaxing and in one cell of its face, in Nb, NbSi at 1.0 Å, NbSi at 2.4 Å", "TiSi₂ ends, before relaxing and in one cell of its face, in TiSi₂, TiSi₂ at 1.8 Å"], "other_endings": ["in the same DFT with Nb₃Si₂ ending in NbSi, Nb at 1.2 Å, NbSi at 2.2 Å, which ranks 0.34 J/m² behind: contact potential +0.19 eV and work of separation 3.64 J/m², with a bare work function of 4.35 eV for Nb₃Si₂ and Si–Si nearest across (its joined cell's furthest atom, of Si, moved 0.74 Å)", "in the same DFT with Nb₃Si₂ ending in NbSi, NbSi at 1.5 Å, Nb at 2.5 Å, which ranks 0.79 J/m² behind: contact potential +0.12 eV and work of separation 3.06 J/m², with a bare work function of 4.43 eV for Nb₃Si₂ and Si–Si nearest across (its joined cell's furthest atom, of Si, moved 0.51 Å)"], "bonding": "shortest distance across 2.37 Å (Si–Nb, the film's atom first); contacts within 1.17 times their covalent radii and 0.7 Å of both atoms' shortest: Si–Nb 21.3 per nm² at 2.37–3.13 Å, Ti–Si 6.4 per nm² at 2.50–2.73 Å, Ti–Nb 2.1 per nm² at 3.12 Å", "structure": {"cell_A": [[3.497, 0.0, 0.0], [0.0, 13.439, 0.0], [0.0, 0.0, 38.4]], "symbols": "Si Nb Nb Si Nb Si Nb Nb Si Nb Si Nb Nb Si Nb Si Nb Nb Si Nb Si Nb Nb Si Nb Si Nb Nb Si Nb Si Nb Nb Si Nb Si Nb Nb Si Nb Ti Si Si Ti Si Si Ti Si Si Ti Si Si Ti Si Si Ti Si Si Ti Si Si Ti Si Si Ti Si Si Ti Si Si Ti Si Si Ti Si Si Ti Si Si Ti Si Si", "substrate_atoms": 40, "positions_from_the_learned_potential_A": [[0.0, 2.49, 6.83], [1.75, 4.3, 7.38], [1.75, 1.18, 8.28], [0.0, 5.9, 8.4], [0.0, 3.36, 9.39], [3.5, 0.83, 10.2], [1.75, 5.59, 10.55], [1.75, 2.19, 11.58], [0.0, 4.21, 11.86], [0.0, 0.0, 12.72], [0.0, 2.5, 13.57], [1.75, 4.51, 13.87], [1.75, 1.13, 14.9], [3.5, 5.9, 15.19], [3.5, 3.38, 16.01], [3.5, 0.88, 16.88], [1.75, 5.56, 17.1], [1.75, 2.3, 18.15], [3.5, 4.21, 18.51], [3.5, 0.12, 19.31], [0.0, 9.21, 6.83], [1.75, 11.02, 7.38], [1.75, 7.9, 8.28], [0.0, 12.62, 8.4], [0.0, 10.08, 9.39], [3.5, 7.55, 10.2], [1.75, 12.31, 10.55], [1.75, 8.91, 11.58], [0.0, 10.93, 11.86], [0.0, 6.72, 12.72], [0.0, 9.22, 13.57], [1.75, 11.23, 13.87], [1.75, 7.9, 14.94], [3.5, 12.56, 15.24], [3.5, 10.06, 16.15], [3.5, 7.53, 16.97], [1.75, 12.25, 17.26], [1.75, 8.88, 18.29], [3.5, 10.88, 18.71], [3.49, 6.54, 19.51], [3.5, 3.6, 31.38], [3.49, 8.34, 31.57], [1.75, 5.61, 31.43], [1.75, 7.59, 29.68], [1.75, 3.01, 29.66], [3.5, 5.59, 29.71], [3.49, 3.62, 27.87], [3.49, 8.15, 27.89], [1.75, 5.61, 27.89], [1.75, 7.57, 26.13], [1.75, 3.02, 26.13], [3.49, 5.58, 26.13], [3.49, 3.65, 24.33], [3.49, 8.15, 24.26], [1.75, 5.65, 24.28], [1.75, 7.61, 22.33], [1.75, 2.94, 22.59], [3.49, 5.61, 22.46], [3.5, 3.38, 20.85], [3.5, 8.85, 20.37], [1.75, 5.23, 20.75], [1.75, 10.32, 31.38], [1.75, 1.62, 31.57], [0.0, 12.33, 31.43], [3.5, 0.87, 29.68], [3.5, 9.73, 29.66], [1.75, 12.31, 29.71], [1.75, 10.34, 27.87], [1.75, 1.43, 27.89], [3.5, 12.33, 27.89], [3.5, 0.85, 26.13], [3.49, 9.74, 26.13], [1.74, 12.3, 26.13], [1.75, 10.32, 24.39], [1.75, 1.44, 24.4], [3.5, 12.29, 24.47], [3.5, 0.86, 22.72], [3.5, 9.77, 22.53], [1.75, 12.35, 22.82], [1.75, 10.67, 20.79], [1.75, 1.41, 20.7], [0.0, 12.3, 21.32]], "relaxed_positions_A": [[0.0, 2.49, 6.83], [1.75, 4.3, 7.38], [1.75, 1.18, 8.28], [0.0, 5.9, 8.4], [0.0, 3.36, 9.39], [3.5, 0.83, 10.2], [1.75, 5.59, 10.55], [1.75, 2.19, 11.58], [0.0, 4.21, 11.86], [0.0, 0.0, 12.72], [0.0, 2.5, 13.57], [1.75, 4.51, 13.87], [1.75, 1.12, 14.9], [3.5, 5.88, 15.2], [3.5, 3.36, 16.05], [3.5, 0.86, 16.9], [1.75, 5.55, 17.12], [1.75, 2.27, 18.18], [3.5, 4.22, 18.55], [3.5, 0.13, 19.38], [0.0, 9.21, 6.83], [1.75, 11.02, 7.38], [1.75, 7.9, 8.28], [0.0, 12.62, 8.4], [0.0, 10.08, 9.39], [3.5, 7.55, 10.2], [1.75, 12.31, 10.55], [1.75, 8.91, 11.58], [0.0, 10.93, 11.86], [0.0, 6.72, 12.72], [0.0, 9.22, 13.57], [1.75, 11.23, 13.87], [1.75, 7.88, 14.95], [3.5, 12.56, 15.24], [3.5, 10.05, 16.15], [3.5, 7.52, 16.98], [1.75, 12.25, 17.24], [1.75, 8.89, 18.29], [3.5, 10.89, 18.74], [3.5, 6.56, 19.53], [3.5, 3.64, 31.49], [3.5, 8.38, 31.69], [1.75, 5.65, 31.54], [1.75, 7.62, 29.79], [1.75, 3.05, 29.77], [3.5, 5.62, 29.83], [3.5, 3.66, 27.98], [3.5, 8.18, 28.0], [1.75, 5.64, 28.0], [1.75, 7.6, 26.24], [1.75, 3.06, 26.24], [3.5, 5.61, 26.24], [3.5, 3.67, 24.42], [3.5, 8.19, 24.34], [1.75, 5.67, 24.37], [1.75, 7.64, 22.4], [1.75, 2.97, 22.65], [3.5, 5.62, 22.51], [3.5, 3.39, 20.9], [3.5, 8.87, 20.4], [1.75, 5.24, 20.77], [1.75, 10.36, 31.49], [1.75, 1.66, 31.69], [0.0, 12.37, 31.54], [3.5, 0.9, 29.79], [3.5, 9.77, 29.77], [1.75, 12.34, 29.83], [1.75, 10.38, 27.98], [1.75, 1.46, 28.0], [3.5, 12.36, 28.0], [3.5, 0.88, 26.24], [3.5, 9.78, 26.24], [1.75, 12.33, 26.24], [1.75, 10.35, 24.46], [1.75, 1.5, 24.5], [3.5, 12.33, 24.57], [3.5, 0.92, 22.79], [3.5, 9.79, 22.57], [1.75, 12.41, 22.9], [1.75, 10.71, 20.82], [1.75, 1.4, 20.79], [-0.0, 12.34, 21.4]], "largest_force_eV_per_A": 0.047}, "run_times": ["structure search with the learned potential PET-MAD and D3 (82 atoms): 207 s on 16 vCPUs (AMD EPYC).", "r²SCAN+rVV10 relaxation of a slab in our DFT code, 7 runs (40 to 82 atoms): 58 to 216 s each on 16 vCPUs (AMD EPYC, Intel Xeon).", "r²SCAN+rVV10 single point of a slab in our DFT code, 7 runs (40 to 82 atoms): 40 to 175 s each on 16 vCPUs (AMD EPYC, Intel Xeon)."]}